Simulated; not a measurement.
{"formula": "Pb2CdSnCl8", "space_group": "P2/m", "property": "band gap", "method": {"name": "HSE06, without phonons or spin–orbit coupling, but for the values that name the coupling", "program": "dft", "known_error": "In our tests on ten halides of Tl or Pb, HSE06 without spin–orbit coupling missed the measured gap by 0.3 eV on average, either way."}, "notes": ["HSE06's band edges were sought on its k-mesh, at points where the ground state's bands lie at or near their edges, and where its own levels pointed to a narrower gap. So a place that symmetry doesn't fix is usually taken from those bands, and is only rough.", "The change that spin–orbit coupling makes to the gap is from HSE06 made self-consistent with it.", "In our tests on five halides of Tl or Pb, HSE06's gap with the coupling was 0.4 to 1.0 eV narrower than the measured one.", "Coordinates of k are in the reciprocal axes of the conventional cell."], "values": {"band_gap_eV": 3.47, "gap_type": "indirect", "valence_top_at": "zone-boundary point k = (0, 0.5, 0)", "conduction_bottom_at": "near k = (0.28, 0.5, 0.26)", "least_direct_gap_eV": 3.75, "least_direct_gap_at": "near k = (0.22, 0.5, 0.18)", "band_gap_with_spin_orbit_eV": 3.15, "least_direct_gap_with_spin_orbit_eV": 3.42}, "structure": {"cell": {"a": 6.349, "b": 8.446, "c": 6.558, "beta": 89.97}, "sites": [["Pb", "2i", 0, 0.2418, 0], ["Cd", "1g", 0.5, 0, 0.5], ["Sn", "1h", 0.5, 0.5, 0.5], ["Cl", "2m", 0.2707, 0, 0.835], ["Cl", "2n", 0.2529, 0.5, 0.8543], ["Cl", "4o", 0.2628, 0.2335, 0.3602]], "relaxed_in": "r²SCAN+rVV10", "starting_structure": "a calculated one from the Alexandria database"}, "ground_state": {"method": "r²SCAN+rVV10", "program": "dft", "energy_above_hull_meV_per_atom": 68, "band_gap_eV": 2.95, "band_gap_with_spin_orbit_eV": 2.62, "magnetic_order": "none"}, "run_times": {"this_property": ["HSE06 single point with band energies, 2 runs (12 atoms): 18 s (12 k-points, bands at 4 k-points) and 19 s (36 k-points, bands at 9 k-points) on 16 vCPUs (Intel Xeon).", "HSE06+SOC single point with band energies (12 atoms, 12 k-points, bands at 4 k-points): 2.2 min on 16 vCPUs (Intel Xeon).", "Together these used 45 vCPU-minutes."]}}